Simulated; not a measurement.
{"formula": "IrSn2", "space_group": "Fm-3m", "property": "relaxed structure and ground state", "method": {"name": "rev-vdW-DF2", "program": "VASP 6.6.1", "in_general": "The crystal is relaxed with density functional theory in VASP, a plane-wave PAW code, using rev-vdW-DF2, a nonlocal van der Waals functional, with spin. DFT starts from a learned potential's guess (PET-MAD or PET-OMat) where that lies near the starting structure, and from the starting structure too where the guess goes far. A few collinear magnetic orders are tried wherever a moment survives, and the relaxation keeps the starting symmetry unless such an order lowers it. All this is at 0 K, for perfectly ordered crystals, without zero-point energy, spin–orbit coupling or a Hubbard U. VASP gives the energies, forces and stresses, and our own optimiser moves the atoms and the cell, with the stress corrected for the finite cutoff."}, "values": {"volume_Å3_per_atom": 21.87, "density_g_per_cm3": 10.87, "formation_energy_eV_per_atom": -0.257, "band_gap_eV": 0.0, "magnetic_order": "none"}, "structure": {"cell": {"a": 6.402}, "sites": [["Ir", "4a", 0, 0, 0], ["Sn", "8c", 0.25, 0.25, 0.25]], "relaxed_in": "rev-vdW-DF2", "starting_structure": "a measured one from the Crystallography Open Database", "before_relaxation": {"space_group": "Fm-3m", "cell": {"a": 6.338}, "sites": [["Ir", "4a", 0, 0, 0], ["Sn", "8c", 0.25, 0.25, 0.25]]}}, "measured": ["Measured at an unlisted temperature: a = 6.338 Å (Wyckoff, Crystal Structures, volume 1, 1963; COD 9009019). The relaxed volume is 3.1% larger."], "notes_on_the_results": {"notes": ["Relaxed IrSn₂: space group Fm-3m, 3 atoms in the primitive cell, 21.87 Å³ per atom, 10.87 g/cm³", "Neighbours: Ir has 8 Sn at 2.77 Å [cube]. Sn has 4 Ir at 2.77 Å and 6 Sn at 3.20 Å.", "Formation energy: −0.257 eV per atom, from fcc Ir (space group Fm-3m) and grey Sn (space group Fd-3m).", "Magnetism: no moments. No lower state came from starting with parallel spins.", "Band gap (rev-vdW-DF2): none, so it is a metal. The density of states at the Fermi level, averaged over about 0.1 eV, is 0.49 per eV per atom."]}, "run_times": {"this_calculation": ["VASP, rev-vdW-DF2 single point, 3 runs (3 atoms, light settings): from 14 s (7×7×7 k-mesh) to 50 s (7×7×7 k-mesh, spin-polarised) on 16 vCPUs, summing to 82 s.", "The learned potential PET-OMat, finite-difference Hessian to precondition DFT's relaxation, 2 runs (3 atoms): 7 to 8 s each on 4 vCPUs (Intel Xeon).", "VASP, rev-vdW-DF2 relaxation, 2 runs (3 atoms, 3 steps): 43 s (7×7×7 k-mesh) and 95 s (12×12×12 k-mesh) on 16 vCPUs.", "VASP, rev-vdW-DF2 single point with band energies (3 atoms, 9×9×9 k-mesh, bands at 72 k-points): 37 s on 16 vCPUs (Intel Xeon).", "Together these used 70 vCPU-minutes."]}}